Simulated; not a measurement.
{"formula": "Na5Co3F14", "space_group": "P2_1/c", "property": "band gap", "method": {"name": "HSE06, without phonons or spin–orbit coupling", "program": "dft", "known_error": "In our tests on 44 magnetic insulators of 3d metals, HSE06 missed the measured gap, mostly an edge of absorption, by 0.7 eV on average, and was usually too wide."}, "notes": ["Excitations within a partly filled d shell can absorb light far below this gap.", "Coordinates of k are in the reciprocal axes of the conventional cell.", "The remaining notes are on the crystal's structure and ground state.", "r²SCAN+U can choose the wrong magnetic order, or give one to a crystal that really has none.", "With a U, an order of the d orbitals can distort a crystal far more than it really does."], "caution": "The crystal's structure or ground state is in some doubt; see the notes after the results.", "structure": {"cell": {"a": 7.352, "b": 7.282, "c": 12.51, "beta": 125.81}, "sites": [["Na", "2a", 0, 0, 0], ["Na", "4e", 0.0017, 0.1907, 0.75], ["Na", "4e", 0.4642, 0.7348, 0.2221], ["Co", "2b", 0.5, 0, 0], ["Co", "2c", 0, 0, 0.5], ["Co", "2d", 0.5, 0, 0.5], ["F", "4e", 0.0795, 0.7202, 0.1062], ["F", "4e", 0.1879, 0.1472, 0.646], ["F", "4e", 0.1881, 0.5642, 0.3725], ["F", "4e", 0.2295, 0.5721, 0.978], ["F", "4e", 0.3702, 0.5618, 0.8272], ["F", "4e", 0.3912, 0.2486, 0.4339], ["F", "4e", 0.4195, 0.0194, 0.1168]], "relaxed_in": "r²SCAN+U (U = 2.3 eV on Co)", "starting_structure": "a calculated one from the Materials Cloud three-dimensional crystals database, as copied in the data set Massive Atomic Diversity"}, "values": {"band_gap_eV": 4.04, "gap_type": "direct", "valence_top_at": "zone-boundary point k = (0.5, 0.5, −0.5)", "conduction_bottom_at": "zone-boundary point k = (0.5, 0.5, −0.5)", "least_direct_gap_eV": 4.04, "sizes_of_the_largest_moments_within_atomic_spheres_μB": {"Co": 3.19, "F": 0.15}}, "ground_state": {"method": "r²SCAN+U", "program": "dft", "energy_above_hull_meV_per_atom": 4, "band_gap_eV": 2.4, "magnetic_order": "ferrimagnetic"}, "notes_on_the_results": {"notes": ["Both edges belong to the majority spin.", "The remaining notes are on the crystal's structure and ground state.", "The crystal's relaxation moved far from the starting structure.", "The crystal's relaxation began in space group P4/mnc with 44 atoms in the primitive cell, and didn't keep that symmetry."]}, "run_times": {"this_property": ["HSE06 single point with band energies (44 atoms, 18 k-points, bands at 6 k-points, spin-polarised): 2.3 min on 32 vCPUs (AMD EPYC)."]}}